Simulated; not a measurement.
{"series": "Core levels after adsorption of C2H4 on Ru(0001)", "what_changes": "how the surface is ended", "about": "These values are gathered from the members' own records, and the series may have further members that aren't given here. A pair of members is compared in the methods that have both. The methods disagree on it if two put it in opposite orders, each by more than any stated margin, and it's otherwise too close to tell if one is within that margin. Signs are counted likewise. A percentage is null where the mean size is within the margin. Agreement between methods doesn't show that they're right.", "quantities": [{"quantity": "C 1s binding energy from the Fermi level, in eV", "methods_and_checks": ["Plane-wave PAW DFT in VASP 6.6.1, as the difference of total energies with and without a core hole, corrected on a surface for the hole's periodic images. Each functional takes the same structure, which r²SCAN+rVV10 in our DFT code relaxed, mostly from a learned potential's proposal. Each element's binding energies are tied to one measured line, so the functionals' agreement on their size shows little, and it's their changes between members that test them. The runs have a frozen core, and on our test molecules r²SCAN's 2p shifts of Al, Si, P and S were on average 6 to 7% larger than all-electron PySCF's, by up to 0.6 eV, and some metals' were off by as large a share or more. A small shift whose initial- and final-state parts nearly cancel can be off by a larger one. A member with unlike atoms of an element gives the sort that its note names. Unless the quantity names an element, that atom can be of another element from one member to the next, as the one that binds comes first. Outside metals each face has its own zero, its vacuum level, so a change of binding energy between faces includes that of their potentials, and spectra wouldn't show it as it stands. Members can differ in their site and coverage, and their own records have the known errors."], "members": [{"member": "bare Ru(0001)", "note": "1s of C in C2H4, bonded to 2 H and C, and to 2 Ru of the surface", "r²SCAN": 284.29, "RPBE": 284.33, "PBEsol": 284.4}, {"member": "Ru(0001), with a quarter layer of O in hcp hollows (2×2)", "note": "1s of C in C2H4, bonded to 2 H and C, and to Ru of the surface", "r²SCAN": 283.49, "RPBE": 283.54, "PBEsol": 283.59}], "agreement": {"margin": 0.1, "all methods": {"on_each_member's_sign": {"agree": 2, "disagree": 0}, "on_each_pair's_order": {"agree": 1, "disagree": 0}}, "RPBE against r²SCAN": {"on_each_member's_sign": {"agree": 2, "disagree": 0}, "on_each_pair's_order": {"agree": 1, "disagree": 0}, "mean_difference": 0.045, "mean_absolute_difference_as_percent_of_the_mean_size": 0.0, "mean_absolute_difference_in_changes_between_members_as_percent_of_their_mean_size": 1.3}, "PBEsol against r²SCAN": {"on_each_member's_sign": {"agree": 2, "disagree": 0}, "on_each_pair's_order": {"agree": 1, "disagree": 0}, "mean_difference": 0.105, "mean_absolute_difference_as_percent_of_the_mean_size": 0.0, "mean_absolute_difference_in_changes_between_members_as_percent_of_their_mean_size": 1.2}}}, {"quantity": "shift from free C2H4's C bonded to 2 H and C, in eV", "methods_and_checks": ["Plane-wave PAW DFT in VASP 6.6.1, as the difference of total energies with and without a core hole, corrected on a surface for the hole's periodic images. Each functional takes the same structure, which r²SCAN+rVV10 in our DFT code relaxed, mostly from a learned potential's proposal. Each element's binding energies are tied to one measured line, so the functionals' agreement on their size shows little, and it's their changes between members that test them. The runs have a frozen core, and on our test molecules r²SCAN's 2p shifts of Al, Si, P and S were on average 6 to 7% larger than all-electron PySCF's, by up to 0.6 eV, and some metals' were off by as large a share or more. A small shift whose initial- and final-state parts nearly cancel can be off by a larger one. A member with unlike atoms of an element gives the sort that its note names. Unless the quantity names an element, that atom can be of another element from one member to the next, as the one that binds comes first. Outside metals each face has its own zero, its vacuum level, so a change of binding energy between faces includes that of their potentials, and spectra wouldn't show it as it stands. Members can differ in their site and coverage, and their own records have the known errors."], "members": [{"member": "bare Ru(0001)", "note": "1s of C in C2H4, bonded to 2 H and C, and to 2 Ru of the surface; counted from free C2H4's C bonded to 2 H and C", "r²SCAN": -1.49, "RPBE": -1.61, "PBEsol": -1.35}, {"member": "Ru(0001), with a quarter layer of O in hcp hollows (2×2)", "note": "1s of C in C2H4, bonded to 2 H and C, and to Ru of the surface; counted from free C2H4's C bonded to 2 H and C", "r²SCAN": -2.13, "RPBE": -2.25, "PBEsol": -2.04}], "agreement": {"margin": 0.1, "all methods": {"on_each_member's_sign": {"agree": 2, "disagree": 0}, "on_each_pair's_order": {"agree": 1, "disagree": 0}}, "RPBE against r²SCAN": {"on_each_member's_sign": {"agree": 2, "disagree": 0}, "on_each_pair's_order": {"agree": 1, "disagree": 0}, "mean_difference": -0.12, "mean_absolute_difference_as_percent_of_the_mean_size": 6.6, "mean_absolute_difference_in_changes_between_members_as_percent_of_their_mean_size": 0.0}, "PBEsol against r²SCAN": {"on_each_member's_sign": {"agree": 2, "disagree": 0}, "on_each_pair's_order": {"agree": 1, "disagree": 0}, "mean_difference": 0.115, "mean_absolute_difference_as_percent_of_the_mean_size": 6.4, "mean_absolute_difference_in_changes_between_members_as_percent_of_their_mean_size": 7.8}}}, {"quantity": "shift from the substrate's own line, of a surface atom that the species has changed, in eV", "methods_and_checks": ["Plane-wave PAW DFT in VASP 6.6.1, as the difference of total energies with and without a core hole, corrected on a surface for the hole's periodic images. Each functional takes the same structure, which r²SCAN+rVV10 in our DFT code relaxed, mostly from a learned potential's proposal. Each element's binding energies are tied to one measured line, so the functionals' agreement on their size shows little, and it's their changes between members that test them. The runs have a frozen core, and on our test molecules r²SCAN's 2p shifts of Al, Si, P and S were on average 6 to 7% larger than all-electron PySCF's, by up to 0.6 eV, and some metals' were off by as large a share or more. A small shift whose initial- and final-state parts nearly cancel can be off by a larger one. A member with unlike atoms of an element gives the sort that its note names. Unless the quantity names an element, that atom can be of another element from one member to the next, as the one that binds comes first. Outside metals each face has its own zero, its vacuum level, so a change of binding energy between faces includes that of their potentials, and spectra wouldn't show it as it stands. Members can differ in their site and coverage, and their own records have the known errors."], "members": [{"member": "bare Ru(0001)", "note": "3d5/2 of surface Ru bonded to 9 Ru, and to 2 C of the species", "r²SCAN": -0.12, "RPBE": -0.12, "PBEsol": -0.11}, {"member": "Ru(0001), with a quarter layer of O in hcp hollows (2×2)", "note": "3d5/2 of surface Ru bonded to 9 Ru, and to 2 C of the species", "r²SCAN": -0.38, "RPBE": -0.34, "PBEsol": -0.33}], "agreement": {"margin": 0.1, "all methods": {"on_each_member's_sign": {"agree": 2, "disagree": 0}, "on_each_pair's_order": {"agree": 1, "disagree": 0}}, "RPBE against r²SCAN": {"on_each_member's_sign": {"agree": 2, "disagree": 0}, "on_each_pair's_order": {"agree": 1, "disagree": 0}, "mean_difference": 0.02, "mean_absolute_difference_as_percent_of_the_mean_size": 8.0, "mean_absolute_difference_in_changes_between_members_as_percent_of_their_mean_size": 15.4}, "PBEsol against r²SCAN": {"on_each_member's_sign": {"agree": 2, "disagree": 0}, "on_each_pair's_order": {"agree": 1, "disagree": 0}, "mean_difference": 0.03, "mean_absolute_difference_as_percent_of_the_mean_size": 12.0, "mean_absolute_difference_in_changes_between_members_as_percent_of_their_mean_size": 15.4}}}]}